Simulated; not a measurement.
{"formula": "Gd2MnSbO7", "space_group": "Imma", "property": "Mössbauer parameters", "of": {"nucleus": "155Gd"}, "method": {"name": "r²SCAN", "program": "dft", "known_error": "In our tests its isomer shifts missed 17 measured ones by 0.02 mm/s on average, of a range of 0.7."}, "notes": ["The parameters are for atoms at rest. Velocities are for the γ ray of 86.5 keV. They are calculated without the U, on the structure and in the magnetic order that r²SCAN+U gave. The coupling is eQVzz, for the ground level's tabulated quadrupole moment Q of +1270 mb (Stone, IAEA, INDC(NDS)-0833, 2021). A site's number counts its element's sites in the structure's order.", "The isomer shift is against a source in SmPd₃, from the density at the nucleus by a straight line that is fitted to the measured shifts of 17 sites. Thirteen of those sites are in closely related silicides, and none is in an oxide. In our tests on three metals, Vzz was 0.4 to 1.6 times the measured one.", "Spin–orbit coupling is left out, which can move the gradients at and beside Gd and Sb. In our tests it moved some heavy elements' by next to nothing, and Bi's in Bi₂Se₃ by over half.", "The gradients are those of the magnetic state, whose order, uneven filling of the orbitals or slight distortion can give a site a gradient or an asymmetry that the structure's symmetry forbids.", "The remaining notes are on the crystal's structure and ground state.", "In our tests on oxides, the gap in r²SCAN with a U missed measured ones by 0.5 eV on average, and was about as often too wide as too narrow.", "r²SCAN+U can choose the wrong magnetic order, or give one to a crystal that really has none."], "caution": "Some of these results are doubtful; see the notes after them.", "values": {"sites": {"Gd1": {"isomer_shift_mm_per_s": 0.56, "quadrupole_coupling_mm_per_s": -7.64, "Vzz_1e21_V_per_m2": -17.4, "asymmetry": 0.55, "Vzz_axis": "towards a neighbouring O"}, "Gd2": {"isomer_shift_mm_per_s": 0.56, "quadrupole_coupling_mm_per_s": -11.24, "Vzz_1e21_V_per_m2": -25.5, "asymmetry": 0.3, "Vzz_axis": "towards a neighbouring O"}}, "mean_isomer_shift_mm_per_s": 0.56}, "structure": {"cell": {"a": 7.121, "b": 7.457, "c": 10.346}, "sites": [["Gd", "4a", 0, 0, 0], ["Gd", "4c", 0.25, 0.25, 0.25], ["Mn", "4d", 0.25, 0.25, 0.75], ["Sb", "4b", 0, 0, 0.5], ["O", "4e", 0, 0.25, 0.1225], ["O", "4e", 0, 0.25, 0.4254], ["O", "4e", 0, 0.25, 0.8278], ["O", "16j", 0.2047, 0.0342, 0.6252]], "relaxed_in": "r²SCAN+U (U = 1.7 eV on Mn)", "starting_structure": "a calculated one from the Materials Project"}, "ground_state": {"method": "r²SCAN+U", "program": "dft", "energy_above_hull_meV_per_atom": 9, "magnetic_order": "ferrimagnetic", "kind_of_order_is_decided_in_this_method": false}, "notes_on_the_results": {"notes": ["No hyperfine field is given, since in our tests at Eu and Gd its contact part was 3 to 8 times the whole measured field.", "By the DFT code in r²SCAN the crystal is a metal, with moments of up to 6.85 μB, so these values are of another state than the DFT code's in r²SCAN+U.", "The remaining notes are on the crystal's structure and ground state.", "The magnetic order is undecided, since the lowest states are too close to rank with confidence.", "The electrons with a U may settle in several states, and this is the lowest that a search found in this cell."]}, "run_times": {"this_property": ["r²SCAN single point, 2 runs (22 atoms, spin-polarised): 67 s (45 k-points) and 3.5 min (7×7×7 k-mesh) on 16 vCPUs (Intel Xeon).", "r²SCAN single point with electric field gradients, 2 runs (22 atoms, spin-polarised): 2.4 min (7×7×7 k-mesh) and 6.0 min (9×9×9 k-mesh) on 16 vCPUs (Intel Xeon).", "Together these used 3.5 vCPU-hours."]}}